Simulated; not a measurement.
{"formula": "TbYCr2O8", "space_group": "F222", "property": "relaxed structure and formation energy", "method": {"name": "r²SCAN+U (U = 1 eV on Cr)", "program": "our DFT code", "known_error": "On oxides and halides with a U in our tests, it missed measured formation enthalpies by 0.03 eV per atom and volumes by 1% on average. Its competing phases and elements may have used any of our builds. Put on one zero, their energies agreed within 0.13 meV per atom in nine of ten, but about one magnetic run in fifty ended in another state."}, "notes": ["A learned potential took the relaxation's first steps, and DFT finished it. No distortion of lower symmetry was looked for, except any that an order of spins or orbitals brings, so the crystal may be unstable against one.", "The hull is built from a list of measured and predicted phases of these elements, in the same method. Most of those were relaxed by a learned potential and then loosely by DFT, which in a few left the potential's cell as it was.", "The energies of the metals with a U, and of O₂, F₂ and Cl₂, each have a shift that is fitted to measured formation enthalpies.", "A label such as Cr1 counts that element's sites, in the structure's order.", "Our list of phases has no other structure of this formula, so none was compared.", "Tb is calculated as trivalent, with its 4f electrons held in the core, so their moment and levels are left out. Its PAW file is pslibrary's, regenerated with an added f projector that was set by agreement with VASP.", "Holding 4f in the core leaves false steps in formation energy from one lanthanide to the next. In our tests against measurement, and relative to La₂O₃, the sesquioxides in plain r²SCAN are bound too weakly by 0.4 eV for each Pr, 0.25 for Nd and 0.1 for Sm, and too strongly by up to 0.1 for Tb to Er and 0.2 for Tm. Gd's and Lu's, with 4f in the valence, are 0.15 and 0.2 too weak on that scale. The steps are smaller in alloys. The energy above the hull mostly cancels these steps. A frozen 4f shell overstates the lanthanides' contraction. In our r²SCAN tests against measured cells, insulators' volumes were typically 2% too large with Pr or Nd and 1 to 2% too small with Dy to Tm, against 0.5% too large with Y, La or Lu. Tb's filled 4f level can really lie above the anions' bands, and narrow the gap greatly. Tb₂O₃'s measured optical gap is 3.8 eV (quoted by Gillen et al., arXiv:1208.0503), while in our test HSE06 gave 5.1 with Tb's 4f shell frozen.", "r²SCAN+U can choose the wrong magnetic order, or give one to a crystal that really has none.", "With a U, an order of the d orbitals can distort a crystal far more than it really does."], "caution": "Some of these results are doubtful; see the notes after them.", "structure": {"cell": {"a": 6.25, "b": 10.078, "c": 10.081}, "sites": [["Tb", "4a", 0, 0, 0], ["Y", "4d", 0.25, 0.25, 0.75], ["Cr", "4b", 0, 0, 0.5], ["Cr", "4c", 0.25, 0.25, 0.25], ["O", "16k", 0.0762, 0.1564, 0.1614], ["O", "16k", 0.1733, 0.0889, 0.5939]], "relaxed_in": "r²SCAN+U (U = 1 eV on Cr)", "before_relaxation": {"source": "a calculated one from the Alexandria database", "space_group": "I-4m2", "cell": {"a": 7.234, "c": 6.307}, "sites": [["Tb", "2a", 0, 0, 0], ["Y", "2c", 0, 0.5, 0.25], ["Cr", "2b", 0, 0, 0.5], ["Cr", "2d", 0, 0.5, 0.75], ["O", "8i", 0.1838, 0, 0.6739], ["O", "8i", 0.3164, 0, 0.0759]]}}, "values": {"formation_energy_eV_per_atom": -2.8, "energy_above_hull_meV_per_atom": 0, "band_gap_eV": 0.38, "gap_is_direct": false, "least_direct_gap_eV": 0.61, "density_g_per_cm3": 5.02, "volume_Å3_per_atom": 13.23, "magnetic_order_without_4f_moments": "ferromagnetic", "kind_of_order_is_decided_in_this_method": true, "net_moment_without_4f_moments_μB_per_formula_unit": 2.0, "dimensions_of_bonding": 3, "is_polar": false, "nearest_neighbours_Å": {"Cr–O": 1.69, "Tb–O": 2.31, "Y–O": 2.31}, "neighbours": {"Tb": "8 O (4 at 2.31 and 4 at 2.42 Å)", "Y": "8 O (4 at 2.31 and 4 at 2.42 Å)", "Cr1": "4 O at 1.69 Å [CrO₄ tetrahedron, angles 101 to 116°]", "Cr2": "4 O at 1.69 Å [CrO₄ tetrahedron, angles 100 to 116°]", "O1": "1 Cr at 1.69 Å, 1 Tb at 2.31 Å and 1 Y at 2.42 Å", "O2": "1 Cr at 1.69 Å, 1 Y at 2.31 Å and 1 Tb at 2.42 Å"}, "shortest_distances_of_other_pairs_Å": {"Tb–Cr": 3.12, "Y–Cr": 3.12, "Tb–Y": 3.89, "Cr–Cr": 3.89}, "lowest_mixture_of_other_formulas": [{"formula": "TbCrO4", "space_group": "I4_1/amd", "share_of_atoms": 0.5, "formation_energy_eV_per_atom": -2.808, "structure_is_from": "the Materials Project"}, {"formula": "YCrO4", "space_group": "I4_1/amd", "share_of_atoms": 0.5, "formation_energy_eV_per_atom": -2.792, "structure_is_from": "the Materials Project"}], "energy_above_that_mixture_meV_per_atom": 0}, "notes_on_the_results": {"notes": ["The crystal's structure is within 0.1 Å of space group I-4m2.", "The crystal's relaxation began in space group I-4m2 with 12 atoms in the primitive cell, and didn't keep that symmetry.", "Through its 8 O, Tb shares edges with 4 Y and 2 Cr, and corners with 4 Cr. Through its 8 O, Y shares edges with 4 Tb and 2 Cr, and corners with 4 Cr. Through its 4 O, Cr1 shares edges with 2 Tb, and corners with 4 Y. Through its 4 O, Cr2 shares edges with 2 Y, and corners with 4 Tb.", "The formation energy is relative to hcp Tb (taken without spin, though weak 5d moments would lower that metal by about 20 meV per atom in r²SCAN with 4f frozen), hcp Y (ferromagnetic in r²SCAN, unlike the real metal; the moments lower that metal by about 40 meV per Y atom), Cr's fitted energy and O₂'s fitted energy.", "Occupations of the d shells' natural orbitals, out of 1 for each spin, with U = 1 eV on Cr: Cr1, majority 0.95, 0.45, 0.43, 0.40, 0.38 and minority 0.38, 0.36 × 2, 0.32, 0.25; Cr2, majority 0.95, 0.44, 0.43, 0.40, 0.39 and minority 0.38, 0.37, 0.36, 0.32, 0.25.", "The electrons with a U may settle in several states, and this is the lowest that a search found in this cell. The orbitals with a U have less symmetry than the starting structure, and the atoms were free to follow.", "The band gap is indirect, from a point near k = (0.44, 0.96, 0) to a point near k = (0, 0.44, 0). Both edges of the gap belong to the majority spin. The least direct gap within one spin lies at a point near k = (0.19, 0.7, 0.04). Here k is in the reciprocal axes of the conventional cell.", "In our tests on oxides of tetravalent or pentavalent Cr, so narrow a gap in r²SCAN with a U was typically a quarter of HSE06's. So it may be several times too narrow, though the only one that we could set against measurement was too wide."]}, "run_times": {"relaxation_and_ground_state": ["The learned potential PET-OMat, first guess at the structure, which DFT may not use (12 atoms): 11 s on 4 vCPUs (AMD EPYC).", "Our DFT code, r²SCAN+U single point, 15 runs (12 atoms): from 8 s (72 k-points, light settings) to 33 s (256 k-points, spin-polarised) on 4 vCPUs (AMD EPYC), summing to 3.3 min.", "Our DFT code, r²SCAN+U single point, 8 runs (24 atoms, spin-polarised, light settings): from 11 s (48 k-points) to 92 s (64 k-points) on 16 vCPUs, summing to 3.2 min.", "Our DFT code, r²SCAN+U search for the lowest filling of the orbitals, 3 runs (12 atoms, 3×3×3 k-mesh, spin-polarised, light settings): 10 to 62 s each on 4 vCPUs (AMD EPYC), summing to 2.0 min.", "Our DFT code, r²SCAN+U relaxation, 6 runs (spin-polarised): from 10 s (12 atoms, 5×5×5 k-mesh, 6 steps) to 46 s (24 atoms, 128 k-points, 5 steps) on 16 vCPUs (AMD EPYC), summing to 1.7 min.", "Our DFT code, r²SCAN+U single point with band energies, 2 runs (12 atoms, 256 k-points, spin-polarised): 11 s (bands at 62 k-points) and 14 s (bands at 151 k-points) on 16 vCPUs (AMD EPYC).", "Together these used 1.8 vCPU-hours."]}}